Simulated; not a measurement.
{"step": "SiH3* → SiH2* + H*", "face": "ZrSi₂(021)", "about": "Part of a network of reactions for the thermal atomic layer deposition of ZrSi2 on itself. The slab was cut from the crystal at rev-vdW-DF2's lattice (a = 3.698, b = 14.789, c = 3.674 Å), and is 8.9 Å thick, with its lowest 56% of atoms held and Si outermost. In rev-vdW-DF2 it had the lowest surface energy, by only 2.8%, of 36 endings of 9 low-index faces that aren't polar, each in its smallest cell, at chemical potentials midway between those of the film's equilibria with its two neighbouring solids. In rev-vdW-DF2's tests of this slab with Cl, CO and an adatom, a finer k-mesh than the energies' moved an energy of adsorption by up to 0.02 eV (1.3%), a wider cell (where the site was the same) by 0.03 eV (2.3%), and more held layers by 0.10 eV (7.1%), where the percentages are of those energies' mean size. By rev-vdW-DF2's static energies this ending would take up more Si even at the film's Si-poor limit, so a lone fragment here binds to a face that would probably be partly covered.", "method": "Plane-wave PAW DFT in our DFT code. rev-vdW-DF2 made the structures and vibrations, from starts that learned potentials proposed, and r²SCAN+rVV10, optB88-vdW and RPBE are single points on those structures. optB88-vdW is close kin to rev-vdW-DF2, so their agreement shows little, and RPBE has no dispersion, so it binds large fragments too weakly. A star marks what is adsorbed. Each fragment is alone in its cell on a clean face, where a film that grows is crowded and rough. Energies are electronic, with no zero-point energy unless they say so. The slab is Zr18Si36, with its lowest 30 atoms held, in a cell of 0.92 nm² by 25 Å, with a dipole correction. Its k-mesh is 2×2 shifted for structures and 3×3 for energies, which are extrapolated from a Gaussian smearing of 0.2 eV. Each energy had a search for lower electronic states. rev-vdW-DF2's also tested for a magnet, and the other methods have spin only where it found one. Wavenumbers are with the slab held still, so by the reduced mass the stretch of a bond to one of its atoms is too low, by up to about half where that atom is much the lighter. Reactants and products are each at their lowest found, and apart, from runs that aren't among those timed here. Atoms count as bonded within 1.22 times the sum of their covalent radii plus 0.1 Å, and hollows of different stacking aren't told apart.", "search": "The learned potential PET-MAD began 18 scans and 40 guesses with the bonds half made, and refined the lowest, which it also tried at 24 other places. Another learned potential climbed from 32 copies of the lowest tops. DFT tried 4 of the lowest paths, and a lower one may exist. Moves between sites and conformers are taken to be faster than the step. One calculator jumped between all these structures, which is the likely cause of any warning on its trajectory's energy.", "known_errors": ["Against 15 barriers of small molecules on Ru, Rh, Ir and NiAl, derived from measurements (three are those of functionals that match molecular beams, one of them RPBE), the mean absolute error was 0.41 eV (46% of the mean size) in rev-vdW-DF2, 0.50 (55%) in r²SCAN+rVV10, 0.35 (39%) in optB88-vdW and 0.16 (18%) in RPBE. On average rev-vdW-DF2 put the 7 from the gas 0.56 eV (77%) too low, the 5 splittings on the surface 0.29 eV (31%) too low and the 3 recombinations 0.28 eV (22%) too high. In rev-vdW-DF2, 29 differences between them of over 0.2 eV (0.87 on average) were 58% off, and 86% had the right sign. So rev-vdW-DF2 missed our pass mark (0.2 eV and 25%, with differences under 50% off and 85% right in sign). RPBE met it. Trends between faces are barely tested. No measured case had a halogen, a precursor or a large ligand, or was on Mo or a silicide.", "A random 162 steps were searched again on PET-MAD alone, about three times as hard and from another seed. In rev-vdW-DF2 its top was over 0.1 eV lower (about 14% of a typical barrier) in 24, and that much higher in 11. Only 10 of the lower ones were converged saddles that lead to the products, and those were at most 0.5 eV lower.", "As a test of the program alone, VASP made r²SCAN+rVV10 single points on the same structures for 1099 steps of smaller fragments without spin. Its barriers differed from our DFT code's by a mean 0.004 eV (0.6% of their mean size), and by at most 0.03."], "outcome": "The top is a saddle that was converged on DFT's forces, with a negative curvature along its mode. DFT relaxations from its two sides gave the structures before and after it. Those could stop at 0.05 eV/Å, so either may be a shelf and no true minimum.", "top_above_the_reactants_eV": {"rev-vdW-DF2": 0.48, "r²SCAN+rVV10": 0.5, "optB88-vdW": 0.59, "RPBE": 0.56, "range": "0.11 eV, 21% of their mean size (0.11 eV without RPBE)"}, "reaction_energy_eV": {"rev-vdW-DF2": -0.27, "r²SCAN+rVV10": -0.37, "optB88-vdW": -0.17, "RPBE": -0.21, "range": "0.20 eV, 78% of their mean size (0.20 eV without RPBE)", "signs": "agree"}, "rates": {"about": "By transition-state theory, at kT/h over the highest in free energy of the top and the two sides, with no tunnelling, diffusion or count of equivalent paths. Where two fragments meet, a constant is per site, and is to be multiplied by both coverages. The adsorbate's atoms vibrate harmonically on a rigid slab, with imaginary modes and those under 50 cm⁻¹ raised to that, which understates the entropy of what is loosely bound.", "°C": [200, 300, 400], "forward": {"rev-vdW-DF2_zero_point_change_to_the_top_eV": -0.1, "rev-vdW-DF2_prefactor_over_the_top_at_300_°C_per_s": "2.9e+12", "log10_rate_constant_per_s": {"rev-vdW-DF2": [8.3, 9.1, 9.6], "r²SCAN+rVV10": [8.2, 9.0, 9.5], "optB88-vdW": [7.2, 8.2, 8.8], "RPBE": [7.5, 8.4, 9.0], "range": [1.1, 0.9, 0.8], "range_without_RPBE": [1.1, 0.9, 0.8]}}, "backward": {"rev-vdW-DF2_zero_point_change_to_the_top_eV": -0.06, "rev-vdW-DF2_prefactor_over_the_top_at_300_°C_per_s": "7.9e+12", "log10_rate_constant_per_s": {"rev-vdW-DF2": [5.4, 6.8, 7.7], "r²SCAN+rVV10": [4.2, 5.7, 6.8], "optB88-vdW": [5.4, 6.7, 7.7], "RPBE": [5.3, 6.7, 7.6], "range": [1.2, 1.1, 0.9], "range_without_RPBE": [1.2, 1.1, 0.9]}}}, "in_rev-vdW-DF2": {"apart": {"SiH3*": "Si to 1 Si and 1 Zr; H to 1 Zr", "H*": "H to 1 Si and 1 Zr", "SiH2*": "Si to 2 Si and 2 Zr; H to 1 Zr"}, "along_the_path": {"before": {"eV_against_the_top_on_the_structures_mesh": -0.18, "parting_Si1–H3_Å": 1.7, "bonded": "Si to 2 Si and 2 Zr; H to 1 Zr (×2)"}, "top": {"eV_against_the_top_on_the_structures_mesh": 0.0, "parting_Si1–H3_Å": 2.18, "bonded": "Si to 2 Si and 2 Zr; H to 1 Zr (×2)"}, "after": {"eV_against_the_top_on_the_structures_mesh": -0.2, "parting_Si1–H3_Å": 2.88, "bonded": "Si to 2 Si and 2 Zr; H to 1 Zr; H to 1 Si and 1 Zr"}}, "at_the_top": {"bonds_to_the_slab_Å": {"Si1–Si(s)": [2.31, 2.4], "Si1–Zr(s)": [2.87, 2.87], "H2–Zr(s)": [2.1], "H3–Zr(s)": [1.98]}, "own_bonds_Å": {"Si1–H2": 1.63, "Si1–H4": 1.49}, "bader_charge_e": -0.53, "bader_charges_e": {"Si1": 1.07, "H2": -0.61, "H3": -0.41, "H4": -0.59}, "work_function_eV": {"clean": 4.95, "with_it": 4.66}, "d_band_centre_of_the_bonded_atoms_when_clean_eV": 1.29, "largest_move_of_a_slab_atom_Å": 0.18, "wavenumbers_cm-1": "648i 161 275 315 502 567 574 628 1175 1305 1418 2161", "structure_Å": "Si1 0.00 0.00 0.90; H2 -0.84 -1.39 0.81; H3 0.78 2.00 0.54; H4 -0.01 0.19 2.38; Zr(s) -0.71 -1.76 -1.24; Zr(s) 1.34 1.35 -1.25; Si(s) -1.53 1.03 -0.49; Si(s) 1.91 -1.20 0.08"}}, "run_times": ["a search for a fragment's poses with the learned potential PET-MAD (58 atoms): 72 s on 16 vCPUs (AMD EPYC).", "a search for a step's saddles with the learned potential PET-MAD (58 atoms): 769 s on 16 vCPUs (Intel Xeon).", "rev-vdW-DF2 search for a saddle and its ends in our DFT code, with the learned potential PET-MAD choosing the steps, 2 runs (58 atoms): 267 to 306 s each on 16 vCPUs (Intel Xeon).", "rev-vdW-DF2 relaxation of a slab in our DFT code (54 atoms): 18 s on 16 vCPUs (AMD EPYC).", "rev-vdW-DF2 single point on a slab in our DFT code, with a search for lower electronic states, 3 runs (54 to 58 atoms): 11 to 122 s each on 16 vCPUs (AMD EPYC).", "r²SCAN+rVV10 single point on a slab in our DFT code, with a search for lower electronic states, 2 runs (54 to 58 atoms): 100 to 105 s each on 16 vCPUs (Intel Xeon).", "optB88-vdW single point on a slab in our DFT code, with a search for lower electronic states, 2 runs (54 to 58 atoms): 50 to 75 s each on 16 vCPUs (Intel Xeon).", "RPBE single point on a slab in our DFT code, with a search for lower electronic states, 2 runs (54 to 58 atoms): 16 to 46 s each on 16 vCPUs (AMD EPYC, Intel Xeon).", "searches for saddles and their ends with a learned potential, and not DFT (58 atoms): 16 s on one shared H100.", "rev-vdW-DF2 force constants of an adsorbate by finite differences in our DFT code (58 atoms): 470 s on 16 vCPUs (Intel Xeon)."]}